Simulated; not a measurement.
{"formula": "Er3CoSi3", "space_group": "C2/m", "property": "band gap", "method": {"name": "HSE06, without phonons or spin–orbit coupling", "program": "our DFT code", "known_error": "In our tests HSE06 closed several narrow gaps, of up to 0.3 eV, and an optical one of 0.75 eV. A zero can also be false where the real crystal has a lower symmetry."}, "notes": ["The remaining notes are on the crystal's structure and ground state.", "Er is calculated as trivalent, with its 4f electrons held in the core, so their moment and levels are left out. Its PAW file is pslibrary's, regenerated with an added f projector that was set by agreement with VASP.", "r²SCAN puts the magnetic metals Cr, Fe and Co too low in energy beside many of their compounds, so one that has been made can seem unstable, most of all where that element is among its competing phases.", "r²SCAN can give a metal moments that are too large, or that the real one lacks, and can choose the wrong order."], "structure": {"cell": {"a": 10.292, "b": 4.143, "c": 13.332, "beta": 110.88}, "sites": [["Er", "4i", 0.0277, 0, 0.3809], ["Er", "4i", 0.1008, 0, 0.9201], ["Er", "4i", 0.2481, 0, 0.2274], ["Co", "4i", 0.2519, 0, 0.5867], ["Si", "4i", 0.3591, 0, 0.4557], ["Si", "4i", 0.3858, 0, 0.9236], ["Si", "4i", 0.4463, 0, 0.759]], "relaxed_in": "r²SCAN", "starting_structure": "a calculated one from the Materials Project"}, "values": {"band_gap_eV": 0.0}, "ground_state": {"method": "r²SCAN", "program": "our DFT code", "energy_above_hull_meV_per_atom": 2, "band_gap_eV": 0.0, "magnetic_order_without_4f_moments": "antiferromagnetic"}, "run_times": {"this_property": ["Our DFT code, HSE06 single point with band energies (28 atoms, 36 k-points, bands at 15 k-points, spin-polarised): 6.0 h on 32 vCPUs (AMD EPYC).", "Our DFT code, HSE06 single point (28 atoms, 36 k-points, spin-polarised): 72 min on 32 vCPUs (AMD EPYC).", "Together these used 230 vCPU-hours."]}}